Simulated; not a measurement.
{"formula": "La2ZnTiO6", "space_group": "P2_1/c", "property": "point defect", "of": {"defect": "V on Zn's site"}, "method": {"name": "r²SCAN supercell at one k-point, searched from several starting structures in PBEsol, relaxed in VASP, given its energies by single points in our DFT code, corrected for its size, and set against HSE06's band edges", "program": "VASP 6.6.1 for the supercells' structures, with our DFT code for their energies, our DFT code for the band edges and the permittivity, and pydefect 0.10.1 for the correction", "known_error": "Twenty-nine levels of Ti to Cu, nearly all in tetrahedral semiconductors, were 0.2 eV from measured ones on average, but both in gaps of over 3.5 eV were 0.8 too high; formation energies were 0.5 eV off for Schottky and Frenkel pairs, nearly all in halides, and a like calculation of neutral oxygen vacancies was 0.8 eV off. All those tests but the oxygen vacancies' had VASP's energies for the supercells, and not our DFT code's. The cells weren't relaxed again in our DFT code, which would usually change the energies only slightly. A capture's relaxation and emission peak are more sensitive to that."}, "notes": ["Charges from +3 to −1 were calculated, in a supercell of 80 atoms whose images lie 11.1 Å apart. There, at one mean-value k-point, away from Γ, VASP relaxed 23 defect structures with PBEsol, and then, with r²SCAN, the best at each charge that the defect held. A relaxation stops, often at its first step in the second functional, once it is predicted to gain under 4 meV more in the first or 8 meV in the second, and that gain is counted. One that runs out of steps may have up to 50 meV left. The size correction (after Kumagai and Oba) uses a static permittivity of 37 to 40 by axis.", "Where V has a partly filled d or f shell, its levels are less sure, since r²SCAN misplaces such a shell.", "Only the nearest neighbours are listed, so longer bonds may be left out. In such a compound of Ti, HSE06's gap may be too wide as well as too narrow, and the levels' depths err with it. The edges' error also passes into the formation energies of charged states, and of those with a shallow or localised carrier.", "The remaining notes are on the crystal's structure and ground state.", "In a wide-gap oxide of Ti, V, Nb, Ta, Mo or W, the gap in r²SCAN is typically 0 to 15% below the measured edge of absorption, by our tests."], "caution": "Some of these results are doubtful; see the notes after them.", "structure": {"cell": {"a": 5.568, "b": 5.629, "c": 9.651, "beta": 125.17}, "sites": [["La", "4e", 0.2572, 0.0387, 0.7492], ["Zn", "2a", 0, 0, 0], ["Ti", "2d", 0.5, 0, 0.5], ["O", "4e", 0.1773, 0.0205, 0.2588], ["O", "4e", 0.2628, 0.7023, 0.0421], ["O", "4e", 0.3433, 0.2192, 0.0446]], "relaxed_in": "r²SCAN", "starting_structure": "a measured one from the Crystallography Open Database"}, "values": {"host_band_gap_eV": 4.69, "stable_charges": [3, 2, 1, 0], "further_charges_may_be_stable": true, "transition_levels": [{"charges": "+3/+2", "above_valence_band_eV": 2.07, "below_conduction_band_eV": 2.62}, {"charges": "+2/+1", "above_valence_band_eV": 2.69, "below_conduction_band_eV": 2.0}, {"charges": "+1/0", "above_valence_band_eV": 3.29, "below_conduction_band_eV": 1.39}], "formation_energy_with_fermi_level_at_valence_band_top_eV": {"+3": -7.8, "+2": -5.73, "+1": -3.04, "0": 0.26}, "formation_energy_with_fermi_level_in_mid_gap_eV": -1.04, "growth_for_these_energies": {"favours_the_defect": "most", "chemical_potentials_from_elements_at_0_K_eV": {"V": -2.07, "Zn": 0.0}, "in_equilibrium_with": ["elemental Zn", "solid La₂TiO₅ from the Materials Project", "solid La₂Ti₂O₇ from the Materials Project", "solid LaVO₄ from the Materials Project"]}, "unpaired_electrons": {"+3": 0, "+2": 1, "+1": 2, "0": 3}, "capture_of_a_carrier": {"charge_before": 3, "captures": "electron", "zero_phonon_line_eV": 2.62, "relaxation_energy_eV": 0.81, "mean_phonon_energy_meV": 71, "huang_rhys_factor": 11.4, "classical_barrier_to_nonradiative_capture_eV": 1.01, "emission_peak_if_radiative_eV": 1.81, "emission_width_at_300_K_eV": 0.6}}, "ground_state": {"method": "r²SCAN", "program": "our DFT code", "energy_above_hull_meV_per_atom": 0, "magnetic_order": "none"}, "notes_on_the_results": {"notes": ["Aligned by the mean electrostatic potential, HSE06's valence-band top lies 0.79 eV below r²SCAN's, and its conduction-band bottom 0.55 eV above r²SCAN's, whose gap is 3.35 eV with the supercell's settings. Unless it is said below, a deep level stays put while those edges move, so its depth changes by that edge's shift.", "The formation energies and levels are from single points in our DFT code with r²SCAN, at the same k-point, on the structures that VASP relaxed: the perfect cell's and the defect's at charges of +3, +2, +1, 0 and −1. The elements' energies are our DFT code's too, as the chemical potentials are. The structures, the spins, the orbitals that decide which states count and the relaxation that follows a capture are VASP's. So are r²SCAN's own gap and band edges above, and the energy by which the perfect crystal traps a carrier, which therefore compares only roughly with the energies here.", "It isn't clear whether one of its orbitals shifts with a band edge from r²SCAN to HSE06, which leaves its acceptor level (between 4.21 and 4.69 eV above the valence-band top) unsettled.", "At a charge of +3, it has 6 O at 1.89 to 1.92 Å, where Zn had 6 O at 2.10 Å. At a charge of +2, with one unpaired electron and 86% of the atoms' spin on one V, it has 6 O at 1.88 to 2.01 Å, where Zn had 6 O at 2.10 Å. At a charge of +1, with two unpaired electrons and 91% of the atoms' spin on one V, it has 6 O at 2.01 to 2.03 Å, where Zn had 6 O at 2.10 Å. At a charge of 0, with three unpaired electrons and 82% of the atoms' spin on one V, it has 6 O at 2.07 Å, where Zn had 6 O at 2.10 Å. At a charge of −1, with two unpaired electrons and 71% of the atoms' spin on one V, it has 6 O at 2.07 Å, where Zn had 6 O at 2.10 Å.", "At a charge of +3 the defect can capture an electron from the conduction-band bottom, which frees 2.62 eV. The atoms then move, and give 0.81 eV to phonons, so the emission peaks at 1.81 eV. Of that relaxation, 0.27 eV is the correction for the cell's size, mostly for the ions' polarisation beyond it. The motion and its forces are only those within the cell. By the forces that set off that motion, the phonons' mean energy is 71 meV, and so the Huang–Rhys factor is 11. That makes the band 0.56 eV wide at half its height in the cold, and 0.60 eV at 300 K. The two states' parabolas cross 1.0 eV up, which is the classical barrier to capture without light. Any error in HSE06's gap passes into these energies. Stiff modes rule the phonons' mean energy, so the Huang–Rhys factor is a lower bound. This isn't the light of a transition within V's own d or f shells, which wasn't calculated. The electron is taken from its band's edge, though by this method it first traps itself in this crystal, by 0.64 eV, which would lower the zero-phonon line by as much. In our tests in GaN, this method's emission peaks were 0.15 to 0.9 eV too low.", "At a charge of −1, but for the move of the conduction-band bottom to HSE06's, electrons are bound hardly more deeply than in the perfect crystal, if at all, and may lie on the host. So that charge isn't counted. Whether a charge more negative than 0 is stable isn't known, since that turns on an energy that this method can't give.", "These numbers aren't settled, and are only for information. With the Fermi level at the valence-band top, the formation energy came out at 4.47 eV at a charge of −1. Counted from the valence-band top, the runs put the level (0/−1) at 4.21 eV.", "O₂ is taken as no richer than at 1000 K and 1 bar, and all else is at 0 K. With the Fermi level less than 3.04 eV above the valence-band top its energy is below zero, so it would form until it had pushed the Fermi level back."]}, "run_times": {"this_property": ["Our DFT code, r²SCAN single point, 7 runs: from 17 s (20 atoms, 36 k-points) to 5.3 min (80 atoms, 1 k-point, spin-polarised, charged cell) on 4 vCPUs, summing to 17 min.", "Our DFT code, HSE06 single point with band energies (20 atoms, 24 k-points, bands at 5 k-points): 2.1 min on 16 vCPUs (AMD EPYC).", "Our DFT code, r²SCAN single point with band energies (20 atoms, 72 k-points, bands at 4 k-points): 25 s on 4 vCPUs (AMD EPYC).", "Our DFT code, r²SCAN DFPT Γ-point phonons, permittivity and Born charges with their ground state (20 atoms, 36 k-points, further k-points of its own for the field's response): 48 s on 16 vCPUs (AMD EPYC).", "pydefect, finite-size charge corrections, 27 runs: 2 to 4 s each on 4 vCPUs, summing to 64 s.", "Its runs, timed or not, include those on the perfect crystal, and any on an element, but not those behind its hull of competing phases."]}}